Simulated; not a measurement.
{"formula": "Am2O2At", "space_group": "C2/m", "property": "plasma frequency and Fermi velocity", "method": {"name": "r²SCAN", "program": "The DFT code and BoltzTraP2 26.3.1", "known_error": "In our tests on 28 metals, its plasma frequencies missed the measured ones by 13% in the median and were mostly too high, most of all in the magnets Fe and FeSn, at 1.7 and 2.6 times the measured."}, "notes": ["BoltzTraP2 interpolated the bands from 713 irreducible k-points. The sums over the Fermi surface are at 300 K, without spin–orbit coupling. The plasma frequency is Drude's, unscreened. All electrons are taken to have one mean free path λ, which isn't calculated. Correlations that make electrons heavier are left out.", "In reality an actinide's 5f bands are much changed by spin–orbit coupling and by correlation, which are left out, so these figures are only a rough guide wherever those bands reach the Fermi level.", "These are the figures of the magnetic order that is given, and can change much with that order.", "The remaining notes are on the crystal's structure and ground state.", "Nearly all the compounds of Am and At from which the hull is built are copies of like elements' compounds, so a missing competing phase is likelier than usual.", "Spin–orbit coupling, left out unless a result names it, is strong in At. In our r²SCAN tests it raised four astatides' formation energies by 0.2 eV per At atom, lowered KAtF₄'s by as much, and narrowed the astatides' gaps by up to 0.9 eV.", "A partly filled 5f shell has several states in r²SCAN, and a calculation can end in one that is up to 0.1 eV per atom above the lowest, with another gap and another ranking of the magnetic orders. In our tests, r²SCAN's volumes for metals with moments on americium ran from 4 to 15% too large. In our tests against measurement, r²SCAN bound trivalent americium too weakly, by about 0.8 eV for each Am atom, and tetravalent by 0.4. So it can make americium divalent where it really isn't.", "The ground state's moments on americium are the spins alone, without the orbital moments that spin–orbit coupling brings. In trivalent americium, the usual kind, the orbital moment cancels the spin, so americium may really have no moment.", "DFT can miss strong correlation in the 5f bands of americium, so the real states at the Fermi level may be quite different.", "Without a U, r²SCAN can turn an insulating oxide or halide with moments into a metal.", "r²SCAN can give a metal moments that are too large, or that the real one lacks, and can choose the wrong order."], "caution": "Some of these results are doubtful; see the notes after them.", "values": {"plasma_frequency_eV": 0.22, "rms_fermi_velocity_1e5_m_per_s": 0.48, "resistivity_times_mean_free_path_1e-16_ohm_m2": 532, "lowest_plasma_frequency_eV": 0.13, "highest_plasma_frequency_eV": 0.27, "resistivity_times_mean_free_path_along_best_axis_1e-16_ohm_m2": 377, "resistivity_times_mean_free_path_along_worst_axis_1e-16_ohm_m2": null, "spin_polarisation_of_current_percent": 100}, "structure": {"cell": {"a": 12.873, "b": 4.071, "c": 10.037, "beta": 117.37}, "sites": [["Am", "4i", 0.0141, 0, 0.2736], ["Am", "4i", 0.3423, 0, 0.9423], ["O", "4i", 0.1569, 0, 0.9418], ["O", "4i", 0.4705, 0, 0.835], ["At", "4i", 0.3266, 0, 0.3778]], "relaxed_in": "r²SCAN", "starting_structure": "a guess, made by putting other elements into another crystal's structure, with its cell estimated from like compounds, by learned potentials and a fit to DFT's volumes"}, "ground_state": {"method": "r²SCAN", "program": "dft", "energy_above_hull_meV_per_atom": 0, "magnetic_order": "ferromagnetic"}, "notes_on_the_results": {"notes": ["The plasma frequency is 0.27 eV along b, 0.25 at 12° from the normal to the bc plane and 0.13 at 12° from c, with a root mean square of 0.22.", "The resistivity times λ is 377 × 10⁻¹⁶ Ω m² along b, 457 at 10° from a and 1300 at 10° from the normal to the ab plane, with a harmonic mean of 532. A product of over 999 isn't given as a value, since it is only rough, and the k-mesh's noise can make it far too low.", "The mean plasma frequency is 0.22 eV for the majority spin and 0.00 eV for the minority spin, which add in squares. In these sums the two spins have 0.19 and 0.00 states per eV and atom. With one relaxation time, the current's spin polarisation is 100%, in favour of the majority spin.", "A plasma frequency under 0.2 eV may be mostly the k-mesh's noise.", "The remaining notes are on the crystal's structure and ground state.", "Spin–orbit coupling takes the ground state's density of states at the Fermi level from 0.41 to 0.94 per eV per atom. So large a change may come from a sharp peak, and is then unreliable."]}, "run_times": {"this_property": ["r²SCAN single point with band energies, 6 runs (10 atoms, 432 k-points, spin-polarised): from 53 s (bands at 111 k-points) to 3.8 min (bands at 357 k-points) on 16 vCPUs, summing to 11 min.", "BoltzTraP2, band interpolation and Boltzmann transport, 3 runs (10 atoms, 11 bands): from 4 s (111 irreducible k-points) to 10 s (713 irreducible k-points) on 4 vCPUs (Intel Xeon), summing to 18 s.", "Together these used 3.0 vCPU-hours."]}}